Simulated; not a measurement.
{"formula": "Cu2Ga2Se3S", "space_group": "C2", "property": "point defect", "of": {"defect": "Cu on Ga's site"}, "method": {"name": "r²SCAN supercell at one k-point, searched from several starting structures in PBEsol, corrected for its size, and set against HSE06's band edges", "program": "VASP 6.6.1, with our DFT code for the band edges and the permittivity, and pydefect 0.10.1 for the correction", "known_error": "This sort of defect wasn't checked systematically, but donors' levels deeper than 0.1 eV were 0.4 eV from measured ones on average, and anion vacancies' 0.6 eV; formation energies were 0.5 eV off for Schottky and Frenkel pairs, nearly all in halides, and a like calculation of neutral oxygen vacancies was 0.8 eV off."}, "notes": ["Charges from +2 to −4 were calculated, in a supercell of 48 atoms whose images lie 10.3 Å apart. There, at one mean-value k-point, away from Γ, VASP relaxed 20 defect structures with PBEsol, and then, with r²SCAN, the best at each charge that the defect held. A relaxation stops, often at its first step in the second functional, once it is predicted to gain under 4 meV more in the first or 8 meV in the second, and that gain is counted. One that runs out of steps may have up to 50 meV left. The size correction (after Kumagai and Oba) uses a static permittivity of 11.0 to 11.8 by axis.", "Where Cu has a partly filled d or f shell, its levels are less sure, since r²SCAN misplaces such a shell.", "Each charge's spin was chosen in PBEsol, at a k-point that splits degenerate levels, so a higher one may be the true one. Only the nearest neighbours are listed, so longer bonds may be left out.", "The remaining notes are on the crystal's structure and ground state.", "r²SCAN puts Cu's and Ag's filled d levels too high, so such a compound's gap is typically 0.6 to 1.1 eV too narrow, and can close."], "caution": "Some of these results are doubtful; see the notes after them.", "values": {"host_band_gap_eV": 1.54, "stable_charges": [0, -2], "further_charges_may_be_stable": true, "transition_levels": [{"charges": "0/-2", "above_valence_band_eV": 0.66, "below_conduction_band_eV": 0.88}], "formation_energy_with_fermi_level_at_valence_band_top_eV": {"0": 0.66, "-1": 1.41, "-2": 1.98}, "formation_energy_with_fermi_level_in_mid_gap_eV": 0.45, "growth_for_these_energies": {"favours_the_defect": "most", "chemical_potentials_from_elements_at_0_K_eV": {"Cu": 0.0, "Ga": -1.34}, "in_equilibrium_with": ["solid CuGaS₂ from the Materials Project", "solid Cu₂GaSe₃ from OQMD"]}, "opposite_growth": {"chemical_potentials_from_elements_at_0_K_eV": {"Cu": 0.0, "Ga": -0.47}, "in_equilibrium_with": ["solid CuGaS₂ from the Materials Project", "solid GaSe from the Materials Project"], "adds_to_formation_energy_eV": 0.87}, "unpaired_electrons": {"0": 2, "-2": 0}}, "structure": {"cell": {"a": 12.236, "b": 5.542, "c": 5.526, "beta": 116.53}, "sites": [["Cu", "4c", 0.1177, 0, 0.8518], ["Ga", "4c", 0.1232, 0.4804, 0.3787], ["Se", "2a", 0, 0.7396, 0], ["Se", "4c", 0.2502, 0.735, 0.7568], ["S", "2b", 0, 0.2409, 0.5]], "relaxed_in": "r²SCAN", "starting_structure": "a calculated one from the Open Quantum Materials Database"}, "ground_state": {"method": "r²SCAN", "program": "our DFT code", "energy_above_hull_meV_per_atom": 4, "magnetic_order": "none"}, "notes_on_the_results": {"notes": ["Aligned by the mean electrostatic potential, HSE06's valence-band top lies 0.61 eV below r²SCAN's, and its conduction-band bottom 0.20 eV above r²SCAN's, whose gap is 0.73 eV with the supercell's settings. Unless it is said below, a deep level stays put while those edges move, so its depth changes by that edge's shift.", "The level (0/−2) takes more than one electron at once, but there the charge −1 lies 0.09 eV higher, so near that a negative U isn't shown. At a charge of 0 the hole has a wide orbital made of the band's own states, so that hole's energy is counted from the valence-band top, and moves with it from r²SCAN to HSE06.", "At a charge of −2, it has 1 S at 2.25 Å and 3 Se at 2.41 Å, where Ga had 1 S at 2.32 Å and 3 Se at 2.42 Å. At a charge of 0, with two unpaired electrons, it has 1 S at 2.27 Å and 3 Se at 2.40 Å, where Ga had 1 S at 2.32 Å and 3 Se at 2.42 Å.", "These energies put the crystal 4 meV per atom above its competing phases of other formulas, which is within the functional's error, so it is taken as level with them, which narrows the chemical potentials' range or fixes them.", "The following capture's numbers are only for information, and aren't settled, since a carrier has a wide orbital, which so small a cell confines. At a charge of 0 the defect can capture an electron from the conduction-band bottom, which frees 0.78 eV. The atoms then move, by 1.0 amu^½ Å in mass-weighted distance, and give 0.06 eV to phonons, so the emission peaks at 0.72 eV. Of that relaxation, 0.04 eV is the correction for the cell's size, mostly for the ions' polarisation beyond it. The motion and its forces are only those within the cell. They relax too little within the cell for the phonons' energy to be told from noise, but by a classical estimate the band is 0.13 eV wide at half its height at 300 K. As it came, that energy is 21 meV, for a Huang–Rhys factor of 2.9, which is only for information. The two states' parabolas cross 2.1 eV up, which is the classical barrier to capture without light. Any error in HSE06's gap passes into these energies. This capture is at the level (0/−1), 0.76 eV above the valence-band top and 0.78 eV below the conduction-band bottom. That isn't among the levels above, since the state at a charge of −1 misses being stable by 0.09 eV where it comes nearest. In that state, with one unpaired electron, it has 1 S at 2.27 Å and 3 Se at 2.40 Å, where Ga had 1 S at 2.32 Å and 3 Se at 2.42 Å.", "These numbers aren't settled, and are only for information. With the Fermi level at the valence-band top, the formation energy came out at 0.84 eV at a charge of +1.", "With the Fermi level at the valence-band top, the formation energy is 2.00 eV at a charge of +2. By these runs that charge is never stable, and in a larger cell the defect may not keep it.", "With the Fermi level less than 0.55 eV below the conduction-band bottom its energy is below zero, so it would form until it had pushed the Fermi level back."]}, "run_times": {"this_property": ["Our DFT code, r²SCAN single point (8 atoms, 60 k-points): 14 s on 4 vCPUs (AMD EPYC).", "Our DFT code, HSE06 single point (8 atoms, 5×5×5 k-mesh): 1.7 min on 16 vCPUs (AMD EPYC).", "Our DFT code, r²SCAN single point with band energies (8 atoms, 135 k-points, bands at 4 k-points): 16 s on 4 vCPUs (AMD EPYC).", "Our DFT code, r²SCAN DFPT Γ-point phonons, permittivity and Born charges with their ground state (8 atoms, 245 k-points, further k-points of its own for the field's response): 2.4 min on 16 vCPUs (AMD EPYC).", "pydefect, finite-size charge corrections, 22 runs: 1 to 4 s each on 4 vCPUs (AMD EPYC), summing to 58 s.", "Its runs, timed or not, include those on the perfect crystal, and any on an element, but not those behind its hull of competing phases."]}}